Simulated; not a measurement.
{"material": "amorphous Si₆₂Sr₃₈ oxynitride with 37% N", "nominal_atomic_percent": {"N": 21.37, "O": 36.39, "Si": 26.19, "Sr": 16.05}, "how_its_cells_were_made": "The learned potential PET-MAD-S 1.6 cooled 6 melts of about 103 atoms (starting temperature 3700 to 4400 K) at 81 to 97 K/ps, with its pressure corrected to DFT's, to 45% of their starting temperature, and then to 300 K in a few ps. VASP, in r²SCAN+rVV10 without spin, then relaxed each glass's atoms and volume at 0 K. Springs kept the hot anions from pairing. So fast a quench leaves more disorder than a real glass has, and the composition may really crystallise or unmix.", "cell": "Number 2 of 6. One cell's values scatter about the glass's.", "atoms_in_the_cell": {"N": 22, "O": 38, "Si": 27, "Sr": 17}, "structure": {"method": "A learned potential's quench, last relaxed in r²SCAN+rVV10 by our DFT code.", "cubic_cell_side_angstrom": 11.342, "positions_angstrom": {"N": [[10.06, 1.63, 4.32], [5.13, 5.3, 1.8], [2.1, 3.87, 8.13], [9.45, 0.07, 8.08], [7.42, 0.9, 9.94], [10.99, 4.13, 3.27], [10.03, 4.56, 7.52], [1.47, 6.91, 1.16], [8.27, 8.01, 10.79], [7.04, 10.26, 0.58], [7.37, 4.24, 8.36], [4.92, 11.21, 11.01], [6.94, 5.58, 0.1], [6.47, 9.62, 9.1], [9.51, 2.7, 9.57], [7.19, 6.89, 8.87], [10.42, 6.14, 5.22], [3.15, 10.17, 9.12], [8.97, 8.78, 2.04], [10.8, 10.83, 2.65], [9.4, 5.44, 10.11], [4.76, 10.92, 2.54]], "O": [[8.98, 8.71, 8.21], [3.92, 3.78, 5.99], [8.89, 9.89, 5.82], [6.07, 8.31, 5.46], [0.65, 1.34, 8.28], [6.28, 0.88, 4.51], [2.87, 9.12, 0.22], [3.1, 1.56, 9.0], [7.99, 6.01, 6.31], [1.38, 4.58, 5.53], [3.68, 7.82, 6.54], [5.05, 3.63, 10.81], [10.29, 0.74, 10.67], [1.41, 6.18, 3.73], [1.82, 2.22, 5.89], [5.52, 6.05, 7.05], [10.74, 2.98, 0.86], [7.78, 5.84, 2.83], [3.55, 0.43, 4.62], [1.2, 7.7, 9.92], [4.46, 2.38, 3.19], [8.41, 2.98, 2.66], [2.49, 11.16, 6.85], [11.18, 9.34, 7.26], [8.88, 3.87, 5.09], [1.9, 3.83, 1.54], [0.2, 9.23, 0.61], [2.3, 0.26, 0.07], [4.75, 6.31, 4.5], [1.01, 0.04, 4.74], [6.39, 1.36, 1.48], [1.0, 2.77, 10.33], [0.95, 1.72, 2.74], [11.2, 8.1, 2.98], [2.38, 8.56, 3.34], [4.93, 0.59, 7.58], [4.22, 6.09, 10.54], [6.55, 7.79, 1.61]], "Si": [[5.2, 5.15, 0.06], [4.88, 0.88, 3.69], [7.75, 8.77, 0.9], [6.63, 6.12, 1.73], [10.55, 9.33, 2.02], [0.55, 3.18, 2.07], [9.0, 0.95, 9.44], [9.04, 4.24, 8.87], [7.68, 8.5, 9.2], [2.4, 3.7, 6.48], [7.97, 6.33, 10.32], [1.69, 2.41, 8.83], [9.64, 9.94, 7.25], [3.51, 0.15, 8.16], [7.01, 5.73, 7.65], [10.79, 2.32, 10.68], [2.28, 0.74, 5.53], [0.3, 5.26, 4.51], [6.52, 10.85, 10.26], [3.35, 10.56, 10.74], [11.25, 0.71, 3.64], [4.99, 7.12, 5.86], [9.38, 5.13, 6.09], [1.45, 8.2, 0.1], [1.36, 7.46, 2.73], [5.75, 11.24, 1.21], [9.58, 3.14, 3.76]], "Sr": [[4.4, 7.91, 8.95], [8.48, 7.82, 4.52], [4.76, 8.35, 3.1], [8.24, 0.36, 2.95], [1.99, 5.19, 10.66], [6.46, 3.81, 3.98], [10.79, 6.93, 8.33], [3.75, 2.16, 0.79], [1.69, 8.92, 5.79], [9.94, 6.07, 1.49], [5.09, 3.03, 8.26], [3.36, 4.59, 3.57], [0.49, 10.55, 9.41], [2.15, 10.75, 2.27], [10.41, 2.09, 6.78], [7.5, 2.95, 0.16], [6.56, 10.61, 6.51]]}}, "density": {"method": "The volume that VASP's r²SCAN+rVV10 gave after the learned potential's quench.", "known_error": "It was 4% from the measured density (root mean square) in 45 oxide glasses and dense films.", "g_per_cm3": 3.6}, "thermal_conductivity": {"method": "Calculated by the harmonic theory of Allen and Feldman, in r²SCAN+rVV10 without spin, by our plane-wave PAW DFT code. That relaxed the cell's atoms again at its volume, to 0.003 eV/Å, and found its force constants by perturbation theory, at 500 eV and Γ. They were interpolated to 4×4×4 wavevectors, with the long-ranged forces of the Born charges. A mode's diffusivity sums its couplings to the others by the heat flux, and we gave that sum's delta function a Gaussian's standard deviation of 1.3 meV, which is four spacings of the lower half of the modes. The modes have Bose–Einstein statistics, and the structure is frozen at every temperature. Anharmonicity, the long free paths of sound waves, any electrons' heat and a film's interfaces are left out.", "known_error": "It usually reads low, and it failed its check on films. For about 55 bulk oxide glasses at room temperature, it gave a median 0.8 of the measured value, and 0.65 to 1.1 for eight in ten. About a quarter of those were measured as diffusivities, which we multiplied by our own heat capacities. For 19 oxide and nitride films the median was 0.8 too, but that range was 0.5 to 1.6, and it predicted the changes between one laboratory's films no better than assuming none. In–Zn and In–Ga–Zn oxides read 0.45 to 0.75, and no oxide of Hf or Zr could be checked. Other temperatures are nearly unchecked, and the cold values can be much lower still, as Si₃N₄'s was at 100 K.", "at_300_k_w_per_m_k": 0.693, "along_x_y_and_z_at_300_k_w_per_m_k": [0.613, 0.723, 0.743], "by_temperature_w_per_m_k": {"100 K": 0.368, "150 K": 0.493, "200 K": 0.581, "250 K": 0.645, "300 K": 0.693, "400 K": 0.757, "500 K": 0.797, "600 K": 0.822}}, "dielectric_response": {"method": "Perturbation theory in r²SCAN+rVV10 by our DFT code, on a shifted 2×2×2 mesh, with the ions' part from the harmonic modes at Γ. One soft mode can dominate that part in a cell.", "known_error": "These weren't themselves checked against measurements. In 356 oxide cells both constants were a median 2% above those of a method in VASP, whose static constant erred by about 25% against measured oxides. That one was 1.6 to 1.8 times too high for five of nine films with much La or Zr, and only 0.4 to 0.6 of the four highest measured constants, those of Nb₂O₅, SrTa₂O₆, LaLuO₃ and a bismuth borate.", "electronic_dielectric_constant": 3.14, "static_dielectric_constant": 10.7, "mean_born_charges_e": {"N": -2.24, "O": -1.94, "Si": 2.99, "Sr": 2.47}}, "run_times": ["r²SCAN+rVV10 relaxation, perturbation theory with a field and Allen–Feldman sums in our DFT code (104 atoms): 505 s on 16 vCPUs (AMD EPYC)."]}